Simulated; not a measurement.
{"film": "amorphous Al₃O₃N", "guest": "Fe", "method": "Plane-wave PAW DFT in our DFT code, at Γ, in fixed periodic cells with one added atom of the guest. Many starts were proposed by a learned potential, and r²SCAN found every structure here, with a cutoff of 330 eV, coarse grids and a held total spin. Energies are single points at those structures, with a free spin and the program's search for lower electronic states, in r²SCAN, r²SCAN+rVV10 and PBEsol at 570 eV, and in HSE06 and DD-PBE0 at 510 eV. (The cutoffs are smooth, and the program's warnings quote their upper ends, 10% higher.) Another method may prefer another site, spin or path than r²SCAN's. DD-PBE0 is PBE0 with 1/ε∞ of exact exchange, here 0.31. A full shell with a wide gap was tested for a magnetic state only in r²SCAN. There is no spin–orbit coupling, and no thermal or zero-point term. A cell's highest filled and lowest empty Kohn–Sham levels are given where they lie at the guest, shifted for its images, which can put them outside the gap.", "cells": "The film is modelled by 6 periodic cells, with no surface, which were chosen from 12 for a low energy and a wide gap. First the learned potential PET-MAD-S 1.6 quenched them from the melt at a median rate of about 60 K/ps, with springs to keep hot anions from pairing. r²SCAN, in an earlier build of our DFT code, then aged each by keeping whichever of over 100 local disturbances lowered it, and r²SCAN+rVV10 relaxed it to zero stress. This record uses 2 of them.", "check_against_measurements": "We found no measured energy of solution or charge level to check these against. Ten ions' bonds in silica, two silicate glasses and As₂Se₃ were a mean of 3.7% from those in X-ray absorption, and mostly too long, which missed our mark of 3%. The measured ions have compensating charges nearby, which these lack, and six are in a glass of another composition.", "known_errors": "Cells scatter by a median 0.14 eV, and in 10 trials another seed's first search moved the stablest energy by a mean of 0.15 eV (each about 6% of a typical one), and at worst by 0.65 eV. In cells four times as large, 9 energies at charge +1 moved by a mean of 0.02 eV (about 1%), 16 at +2 by 0.10 eV (2%), and 10 at higher charges by 0.25 eV (5%), and at worst by 0.53 eV. About a tenth of charged sites have a potential that is centred away from the guest, and can be further off. VASP's r²SCAN, at the same structures, differed from 21 energies of solution by a mean of 0.04 eV (1.5%). A search twice as hard found a site over 0.1 eV lower for 16 of 81 charges, and ended that much higher for 3. Real films have rarer and deeper sites, and other defects, than a few small cells do, and their density may differ.", "film_alone": {"atoms_in_a_cell": {"Al": 48, "N": 16, "O": 48}, "density_g_per_cm3": 3.19, "r²SCAN_permittivity_at_Γ_as_a_median_of_three_cells": {"static": 8.93, "optical": 3.19}, "gap_at_Γ_eV": {"r²SCAN": 3.8, "r²SCAN+rVV10": 3.74, "PBEsol": 3.14, "HSE06": 4.7, "DD-PBE0": 5.99}}, "definitions": "An energy of solution is that of moving one atom from its own crystal (ferromagnetic bcc Fe, relaxed in each semilocal method on a dense mesh), or from the vacuum, to the lowest site found in a cell. Any electrons go to or from the middle of that method's gap. A real contact sets another Fermi level, and each eV higher adds the charge × 1 eV, so a negative energy needn't mean that the metal dissolves. A charge is the whole cell's, and needn't be the guest's oxidation state. Its images are corrected by Kumagai and Oba's scheme. Charges from −1 to +3 were tried. A learned potential relaxed over 100 starts in a cell, in its voids and its bonds, and at each charge r²SCAN relaxed the lowest few and some others. The guest replaces no atom, so a slow reaction with the film could end lower. A charge has values only if r²SCAN leaves no loose electron, hole or spin in the film in at least half of the cells, though the film's own bonds may take up or give a pair of electrons. A level under 0 or over the gap lies in a band. Two of the film's atoms count as bonded up to 0.33 Å over their covalent radii's sum, unless both are Si, Ge, B or P and they share two or more N, O or C neighbours. A bond is listed as broken or made only if their distance also changes by over 0.5 Å, and a metal's contacts with metals, Si or Ge aren't listed.", "stablest_charge_at_mid-gap": {"r²SCAN": "+1", "r²SCAN+rVV10": "+1", "PBEsol": "+1", "HSE06": "+2", "DD-PBE0": "+2"}, "its_mean_energy_of_solution_eV": {"from_its_crystal": {"r²SCAN": 1.8, "r²SCAN+rVV10": 1.69, "PBEsol": 2.1}, "from_the_free_atom": {"r²SCAN": -2.82, "r²SCAN+rVV10": -3.2, "PBEsol": -3.56, "HSE06": -2.47, "DD-PBE0": -2.63}}, "references'_moments_μB": {"the_free_atom": 4.0, "an_atom_of_its_crystal": {"r²SCAN": 2.6, "r²SCAN+rVV10": 2.6, "PBEsol": 2.1}}, "mean_charge_levels_over_the_valence_edge_eV": {"r²SCAN": {"+3/+2": 0.86, "+2/+1": 1.56, "+1/−1": 3.22}, "r²SCAN+rVV10": {"+3/+2": 0.86, "+2/+1": 1.54, "+1/−1": 3.2}, "PBEsol": {"+3/+2": 0.84, "+2/+1": 1.25, "+1/−1": 2.87}, "HSE06": {"+3/+2": 1.16, "+2/+1": 2.47, "+1/0": 4.01, "0/−1": 4.02}, "DD-PBE0": {"+3/+2": 1.75, "+2/+1": 3.3, "+1/0": 4.75, "0/−1": 4.8}}, "methods_agree_on": {"the_stablest_charge": false, "the_sign_from_its_crystal": true, "the_sign_from_the_free_atom": true}, "by_charge": {"−1": {"mean_from_its_crystal_eV": {"r²SCAN": 4.45, "r²SCAN+rVV10": 4.34, "PBEsol": 4.69}, "mean_from_the_free_atom_eV": {"r²SCAN": -0.18, "r²SCAN+rVV10": -0.54, "PBEsol": -0.96, "HSE06": 0.97, "DD-PBE0": 1.24}, "r²SCAN_lowest_sites": {"cell 1": {"from_its_crystal_eV": 4.35, "the_same_in_VASP_6.6.1_eV": 4.42, "charge_correction_in_that_eV": 0.22, "film's_bonds_changed": {"broken": {"Al–O": 3, "Al–N": 2}, "made": {"Al–O": 2}}, "guest's_Bader_charge_e": -0.12, "cell's_moment_μB": 3.0, "guest's_Hirshfeld_moment_μB": 2.88, "highest_filled_level": {"over_the_film's_valence_edge_eV": 2.99, "share_on_the_guest": 0.77}}, "cell 2": {"from_its_crystal_eV": 4.54, "charge_correction_in_that_eV": 0.12, "film's_bonds_changed": {"broken": {"Al–O": 1}, "made": {"Al–O": 1}}, "neighbours_Å": "O 2.13, N 2.20, O 2.48, Al 2.50, Al 2.51, Al 2.52", "guest's_Bader_charge_e": -0.32, "cell's_moment_μB": 3.0, "guest's_Hirshfeld_moment_μB": 2.87, "highest_filled_level": {"over_the_film's_valence_edge_eV": 2.72, "share_on_the_guest": 0.72}, "atoms_within_3.6_Å_of_the_guest_xyz": "O -0.36 -0.05 -2.10; N 1.26 1.77 -0.36; O -1.63 1.85 -0.28; Al 2.47 0.35 -0.20; Al 0.92 -2.23 0.68; Al -1.86 -1.37 1.03; O -1.62 0.34 2.07; Al -1.36 -1.58 -1.96; N 2.47 -1.13 0.99; Al -0.18 2.90 -0.11; O -1.84 -2.55 -0.48; O -3.15 -0.42 0.22; Al 1.17 -0.14 -3.00; O 2.66 0.05 -1.94; Al -2.93 1.26 0.96; Al -1.77 2.20 -2.06; Al 1.30 2.45 -2.17; O 0.89 -0.20 3.41"}}}, "0": {"mean_from_its_crystal_eV": {"r²SCAN": 3.18, "r²SCAN+rVV10": 3.06, "PBEsol": 3.41}, "mean_from_the_free_atom_eV": {"r²SCAN+rVV10": -1.82, "PBEsol": -2.25, "HSE06": -0.7, "DD-PBE0": -0.56}, "r²SCAN_lowest_sites": {"cell 1": {"from_its_crystal_eV": 2.92, "the_same_in_VASP_6.6.1_eV": 2.98, "film's_bonds_changed": {"broken": {"Al–N": 2, "Al–O": 1}, "made": {"Al–O": 2}}, "neighbours_Å": "N 1.97, O 2.17, O 2.28, Al 2.65", "guest's_Bader_charge_e": 0.6, "cell's_moment_μB": 4.0, "guest's_Hirshfeld_moment_μB": 3.51, "highest_filled_level": {"over_the_film's_valence_edge_eV": 1.86, "share_on_the_guest": 0.79}, "lowest_empty_level": {"over_the_film's_valence_edge_eV": 3.44, "share_on_the_guest": 0.64}, "atoms_within_3.6_Å_of_the_guest_xyz": "N -0.08 1.82 0.74; O -1.60 -0.46 -1.40; O -1.23 -1.08 1.59; Al 2.24 -0.51 -1.33; Al -0.32 -0.60 -2.63; O 1.03 -2.06 1.86; Al 0.13 -0.72 2.89; O 1.50 0.49 2.54; Al -0.54 -2.70 1.24; O 1.29 0.13 -2.80; Al 1.33 2.11 1.83; O 2.53 1.51 -0.99; Al -1.36 2.03 2.10; Al 0.03 3.26 -0.38; O -2.80 1.17 1.46; O -0.38 -3.34 -0.43; Al -3.03 -0.62 1.67"}, "cell 2": {"film's_bonds_changed": "none", "neighbours_Å": "O 2.16, O 2.19, N 2.21, Al 2.49, N 2.61, Al 2.80", "guest's_Bader_charge_e": 0.32, "cell's_moment_μB": 2.0, "guest's_Hirshfeld_moment_μB": 2.6, "highest_filled_level": {"over_the_film's_valence_edge_eV": 3.01, "share_on_the_guest": 0.57}}}}, "+1": {"mean_from_its_crystal_eV": {"r²SCAN": 1.8, "r²SCAN+rVV10": 1.69, "PBEsol": 2.1}, "mean_from_the_free_atom_eV": {"r²SCAN": -2.82, "r²SCAN+rVV10": -3.2, "PBEsol": -3.56, "HSE06": -2.36, "DD-PBE0": -2.32}, "r²SCAN_lowest_sites": {"cell 1": {"from_its_crystal_eV": 1.76, "the_same_in_VASP_6.6.1_eV": 1.8, "charge_correction_in_that_eV": 0.23, "film's_bonds_changed": {"broken": {"Al–O": 1}}, "neighbours_Å": "O 1.86, N 1.94, O 2.33, O 2.35, Al 2.40", "guest's_Bader_charge_e": 0.67, "cell's_moment_μB": 3.0, "guest's_Hirshfeld_moment_μB": 2.91, "highest_filled_level": {"over_the_film's_valence_edge_eV": 1.23, "share_on_the_guest": 0.79}, "lowest_empty_level": {"over_the_film's_valence_edge_eV": 3.29, "share_on_the_guest": 0.75}, "atoms_within_3.6_Å_of_the_guest_xyz": "O -0.54 -1.14 -1.37; N 1.06 1.41 0.79; O -1.58 0.62 1.60; O -0.10 -1.60 1.71; Al 1.94 0.89 -1.11; Al -0.17 1.58 2.35; Al -1.89 -1.21 1.86; Al 0.71 -1.34 -2.60; O 2.16 -0.47 -2.27; Al -2.13 -1.95 -1.37; Al 1.01 3.05 -0.12; N 1.40 2.47 -1.85; N -2.91 -1.73 0.31; Al 1.29 -1.29 2.96; Al 0.60 -3.20 1.29; Al 2.46 1.56 1.96; O -0.62 3.46 -0.57; N -1.90 1.66 -2.52"}, "cell 2": {"from_its_crystal_eV": 1.85, "charge_correction_in_that_eV": 0.25, "film's_bonds_changed": "none", "guest's_Bader_charge_e": 0.76, "cell's_moment_μB": 3.0, "guest's_Hirshfeld_moment_μB": 2.89, "highest_filled_level": {"over_the_film's_valence_edge_eV": 2.17, "share_on_the_guest": 0.73}, "atoms_within_3.6_Å_of_the_guest_xyz": "N 0.73 0.80 -1.69; O 0.37 -1.13 1.77; O -1.93 -0.70 0.66; Al -0.78 1.93 -1.51; O 1.93 1.65 0.44; Al 1.92 -0.64 -1.68; O -0.52 1.97 1.99; Al -1.27 -1.01 2.34; N 1.85 -2.18 -0.58; O -2.23 0.90 -1.73; Al 1.91 -1.85 1.35; Al 0.74 2.81 1.08; Al -2.30 -2.24 -0.22; N -0.58 3.24 -0.23; Al 2.34 1.92 -1.32; O -1.16 -2.78 -1.59; Al 0.43 -3.36 -0.85; Al -3.47 0.29 -0.54; Al -1.82 2.79 1.15; Al 2.98 0.99 1.66"}}}, "+2": {"mean_from_its_crystal_eV": {"r²SCAN+rVV10": 2.01, "PBEsol": 2.42}, "mean_from_the_free_atom_eV": {"r²SCAN": -2.48, "r²SCAN+rVV10": -2.87, "PBEsol": -3.24, "HSE06": -2.47, "DD-PBE0": -2.63}, "r²SCAN_lowest_sites": {"cell 1": {"the_same_in_VASP_6.6.1_eV": 2.69, "charge_correction_in_that_eV": 0.73, "film's_bonds_changed": {"broken": {"Al–O": 3, "Al–N": 2}, "made": {"Al–O": 4, "Al–N": 1}}, "neighbours_Å": "N 1.94, O 1.95, N 2.14, O 2.14, O 2.44, Al 2.67, Al 2.71", "guest's_Bader_charge_e": 1.18, "cell's_moment_μB": 4.0, "guest's_Hirshfeld_moment_μB": 3.38, "highest_filled_level": {"over_the_film's_valence_edge_eV": 0.64, "share_on_the_guest": 0.78}, "lowest_empty_level": {"over_the_film's_valence_edge_eV": 2.05, "share_on_the_guest": 0.79}, "atoms_within_3.6_Å_of_the_guest_xyz": "N 1.05 -1.57 0.45; O -1.43 -0.77 -1.08; N -0.19 1.50 1.52; O 1.12 -0.31 -1.80; O 2.26 0.91 0.10; Al -1.77 -1.87 0.27; Al -1.07 2.45 -0.04; Al 1.75 0.84 1.90; Al 1.55 1.45 -1.75; Al 2.56 -0.95 -0.55; O -1.48 -1.34 2.00; O 0.13 2.55 -1.33; Al -0.95 0.32 2.86; Al -0.27 -1.29 -2.74; O -2.57 1.62 -0.51; Al 0.94 -2.20 2.13; Al -2.56 0.49 -2.03; Al 1.05 -3.09 -0.58; N 1.17 -0.59 3.07; O -1.18 0.29 -3.23; O -0.91 -3.42 0.12"}, "cell 2": {"from_its_crystal_eV": 1.65, "charge_correction_in_that_eV": 0.87, "film's_bonds_changed": {"broken": {"Al–O": 2, "Al–N": 1}, "made": {"Al–O": 2}}, "guest's_Bader_charge_e": 1.24, "cell's_moment_μB": 4.0, "guest's_Hirshfeld_moment_μB": 3.42, "highest_filled_level": {"over_the_film's_valence_edge_eV": 1.0, "share_on_the_guest": 0.86}, "lowest_empty_level": {"over_the_film's_valence_edge_eV": 2.55, "share_on_the_guest": 0.79}, "atoms_within_3.6_Å_of_the_guest_xyz": "N 1.31 1.34 -0.25; O -1.49 1.47 -0.44; O -1.06 -0.44 1.86; O -0.55 -2.14 -0.26; O -0.15 -0.28 -2.21; Al 2.58 0.02 -0.35; Al 0.00 2.61 -0.31; Al -1.82 -1.84 1.10; N 2.38 -1.50 0.82; Al -1.05 -1.80 -2.11; Al 1.03 -2.78 0.53; O -2.95 -0.90 0.15; Al -2.90 0.92 0.70; Al -1.60 1.85 -2.25; Al 1.38 -0.31 -3.11; O 2.87 -0.24 -2.08"}}}, "+3": {"mean_from_its_crystal_eV": {"r²SCAN": 3.19, "r²SCAN+rVV10": 3.02, "PBEsol": 3.15}, "mean_from_the_free_atom_eV": {"r²SCAN+rVV10": -1.86, "PBEsol": -2.51, "HSE06": -1.28, "DD-PBE0": -1.38}, "r²SCAN_lowest_sites": {"cell 1": {"from_its_crystal_eV": 3.42, "the_same_in_VASP_6.6.1_eV": 3.49, "charge_correction_in_that_eV": 1.66, "film's_bonds_changed": {"broken": {"Al–N": 2, "Al–O": 1}, "made": {"Al–O": 2}}, "neighbours_Å": "O 1.73, N 1.81, O 1.95, N 1.96", "guest's_Bader_charge_e": 1.36, "cell's_moment_μB": 3.0, "guest's_Hirshfeld_moment_μB": 2.56, "highest_filled_level": {"over_the_film's_valence_edge_eV": -0.49, "share_on_the_guest": 0.75}, "lowest_empty_level": {"over_the_film's_valence_edge_eV": 1.38, "share_on_the_guest": 0.73}, "atoms_within_3.6_Å_of_the_guest_xyz": "O -0.08 -1.64 0.55; N 1.72 0.36 0.43; O -0.12 1.85 -0.59; N -1.95 0.11 0.05; Al -1.54 1.81 0.74; O -0.67 1.23 2.28; Al 2.46 -0.93 -0.63; Al -2.24 -0.16 -1.77; Al -0.55 -0.68 2.80; O 1.74 -1.02 -2.25; Al 2.16 -0.06 2.14; Al 1.64 2.54 -0.65; N -0.75 -0.34 -2.99; Al 0.60 -3.08 -0.13; Al 1.06 0.68 -2.87; Al -2.71 -1.30 0.92; O 2.37 1.54 -1.89; O 2.38 -2.63 -0.04; Al -1.27 2.70 -1.96"}, "cell 2": {"from_its_crystal_eV": 2.96, "charge_correction_in_that_eV": 1.94, "film's_bonds_changed": {"broken": {"Al–O": 2, "Al–N": 1}, "made": {"Al–O": 2}}, "guest's_Bader_charge_e": 1.61, "cell's_moment_μB": 5.0, "guest's_Hirshfeld_moment_μB": 3.87, "lowest_empty_level": {"over_the_film's_valence_edge_eV": 0.45, "share_on_the_guest": 0.86}}}}}, "doubts": ["Some of these results are doubtful; see the notes after them."], "notes_on_the_results": {"doubts": ["At charge 0 in cell 2, the program questions the state or energy in HSE06 and DD-PBE0 (changed_orbitals).", "At charge +2 in cell 1, the film ends 0.59 eV lower in r²SCAN once the guest is taken out again, and that gain isn't counted."]}, "run_times": ["relaxations with a learned potential, and not DFT, 20 runs (113 atoms): 6 to 17 s each on one shared H100.", "relaxations at each charge, in r²SCAN at the searches' cutoff, in our DFT code, 2 runs (113 atoms): 235 to 293 s each on one H100.", "single points in r²SCAN, then r²SCAN+rVV10, then PBEsol, with the search for lower states, in our DFT code, 12 runs (112 to 113 atoms): 37 to 315 s each on 8 vCPUs (AMD EPYC, AMD EPYC 9755).", "single points in HSE06, then DD-PBE0, with the search for lower states, in our DFT code, 2 runs (112 atoms): 12 to 13 s each on one H200.", "relaxations of the film with the guest taken out, in r²SCAN at the searches' cutoff, in our DFT code, 2 runs (112 atoms): 191 to 421 s each on 4 vCPUs (AMD EPYC 9755).", "single points in r²SCAN, with the search for lower states, in our DFT code, 2 runs (112 atoms): 78 to 147 s each on 8 vCPUs (AMD EPYC 9755).", "single points in HSE06, then DD-PBE0, with the search for lower states, in our DFT code, 10 runs (113 atoms): 29 to 44 s each on one H100.", "the free atom in r²SCAN, in our DFT code (1 atoms): 56 s on 8 vCPUs (AMD EPYC).", "the free atom in r²SCAN+rVV10, in our DFT code (1 atoms): 90 s on 8 vCPUs (AMD EPYC).", "the free atom in PBEsol, in our DFT code (1 atoms): 75 s on 8 vCPUs (AMD EPYC).", "the free atom in HSE06, in our DFT code (1 atoms): 60 s on 8 vCPUs (AMD EPYC).", "the free atom in DD-PBE0, in our DFT code (1 atoms): 129 s on 8 vCPUs (AMD EPYC 9755).", "the guest's own crystal, relaxed in r²SCAN, in our DFT code (1 atoms): 8 s on 8 vCPUs (AMD EPYC).", "the guest's own crystal, relaxed in r²SCAN+rVV10, in our DFT code (1 atoms): 10 s on 8 vCPUs (AMD EPYC).", "the guest's own crystal, relaxed in PBEsol, in our DFT code (1 atoms): 7 s on 8 vCPUs (AMD EPYC)."]}